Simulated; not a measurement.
{"formula": "SnSe", "space_group": "Cmcm", "property": "point defect", "of": {"defect": "Sb on Sn's site"}, "method": {"name": "HSE06 supercell at one k-point, with the atoms held where r²SCAN+rVV10 left them after a search in PBEsol, and corrected for its size", "program": "VASP 6.6.1, with our DFT code for the band gap and the permittivities, and pydefect 0.10.1 for the correction", "known_error": "Twenty donors' levels were 0.13 eV from measured ones on average, but the eight deeper than 0.1 eV were 0.3 off and the worst 1.2."}, "notes": ["Only the nearest neighbours are listed, so longer bonds may be left out.", "A shallow level's depth isn't the hybrid's own, since the model takes its mass and permittivity from the study in r²SCAN.", "The remaining notes are on the crystal's structure and ground state.", "A real form can lie above another if it is made at high pressure or temperature. DFT can also misrank two forms, as r²SCAN puts rutile above anatase, and hcp Co above bcc."], "caution": "Some of these results are doubtful; see the notes after them.", "values": {"host_band_gap_eV": 0.48, "stable_charges": [1, 0], "transition_levels": [{"charges": "+1/0", "above_valence_band_eV": 0.48, "below_conduction_band_eV": 0.0, "kind": "shallow donor"}]}, "structure": {"cell": {"a": 4.249, "b": 11.787, "c": 4.224}, "sites": [["Sn", "4c", 0, 0.1252, 0.25], ["Se", "4c", 0, 0.3547, 0.25]], "relaxed_in": "r²SCAN+rVV10", "starting_structure": "a measured one from the Crystallography Open Database"}, "ground_state": {"method": "r²SCAN+rVV10", "program": "our DFT code", "energy_above_hull_meV_per_atom": 20, "magnetic_order": "none"}, "notes_on_the_results": {"notes": ["By its imaginary polar vibration the perfect crystal would distort at 0 K, and these numbers are for the undistorted form.", "Charges from +1 to −1 were calculated, in a supercell of 48 atoms whose images lie 11.8 Å apart. There, at one mean-value k-point, away from Γ, VASP relaxed eleven defect structures with PBEsol, and then, with r²SCAN+rVV10, the best at each charge that the defect held. A relaxation stops, often at its first step in the second functional, once it is predicted to gain under 4 meV more in the first or 8 meV in the second, and that gain is counted. One that runs out of steps may have up to 50 meV left. The size correction (after Kumagai and Oba) uses a static permittivity taken as 21 to over 200 by axis. In our DFT code's perturbation theory with r²SCAN a polar vibration is imaginary, at 68i cm⁻¹, so the crystal has no static permittivity of its own, and that vibration is taken as real and very soft.", "VASP then ran HSE06 on two of the defect's structures and on the perfect cell, with the atoms held. Those are the states that were stable in r²SCAN or might become so, and the hybrid hasn't tested any other charge. The valence-band top is the perfect cell's highest level, moved by r²SCAN's step from its k-point to the true top, and the gap of 0.5 eV is HSE06's by our DFT code. These values leave out spin–orbit coupling, which narrows the ground state's gap by 0.03 eV.", "As the Fermi level rises through the gap, the defect's charge goes from +1 to 0. (+1/0) is shallow: no deeper state of its electron was found, and a hydrogen-like model with a calculated band mass of 0.2 free-electron masses binds it by under 0.01 eV. No negative state was found to be stable in the gap.", "Counting from the valence-band top, the study from r²SCAN+rVV10's energies, in the same gap, has (+1/0) shallow, under 0.01 eV from the conduction-band bottom by a hydrogen-like model.", "At a charge of +1, it has 3 Se at 2.62 to 2.70 Å, where Sn had 5 Se at 2.70 to 3.01 Å (of which 2 Se are now 3.31 Å away).", "At a charge of −1 the extra electrons spread widely from each of the search's usual starting structures that settled in PBEsol, whose conduction band lies too low. So four distorted starting structures were relaxed again at a k-point where that band lies 0.38 eV higher. The lowest structure that kept those electrons localised wasn't the best at that charge back at the usual k-point. A DX centre isn't ruled out.", "The remaining notes are on the crystal's structure and ground state.", "The crystal lies 20 meV per atom above another structure of this formula, one from the Materials Project in space group Pnma.", "In r²SCAN+rVV10, a gap as narrow as this crystal's is often half the real one, or less."]}, "run_times": {"this_property": ["Our DFT code, r²SCAN single point, 2 runs (4 atoms): 4 s (120 k-points) and 7 s (420 k-points) on 4 vCPUs (AMD EPYC).", "Our DFT code, r²SCAN single point with band energies, 4 runs (4 atoms): from 5 s (192 k-points, bands at 4 k-points) to 7 s (216 k-points, bands at 24 k-points) on 4 vCPUs, summing to 26 s.", "Our DFT code, HSE06 single point with band energies (4 atoms, 189 k-points, bands at 10 k-points): 85 s on 16 vCPUs (Intel Xeon).", "Our DFT code, r²SCAN DFPT Γ-point phonons, permittivity and Born charges with their ground state (4 atoms, 420 k-points, 990-point k-mesh for the density and further k-points of its own for the field's response): 53 s on 16 vCPUs (AMD EPYC).", "pydefect, finite-size charge corrections, 12 runs: 2 to 4 s each on 4 vCPUs, summing to 30 s.", "Its runs, timed or not, include those on the perfect crystal, and the semilocal search for the defect's structures."]}}